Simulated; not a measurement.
{"formula": "AgCd2GaSe4", "space_group": "I-42m", "property": "dielectric response", "method": {"name": "r²SCAN perturbation theory for the field, and r²SCAN+rVV10 finite displacements for the vibrations, at 0 K", "program": "dft"}, "notes": ["In our tests on crystals that have gaps under 1.5 eV and no Pb or Bi, the electronic permittivity was up to 40% off.", "The indices and the reflectance, at normal incidence, hold well below the gap and above the vibrations, and the polarisability is by Clausius and Mossotti's relation. A single permittivity is a mean over directions, and the single index and the reflectance follow from the mean electronic permittivity. The principal indices are listed lowest first, and the birefringence is their spread.", "Tensors have x along a and y in the plane of a and b, and a Born tensor is that of the atom at its site's listed position, with a row for each direction of the field.", "The listed frequencies are harmonic, at Γ and transverse, with each degenerate set given once. Stability away from Γ wasn't calculated.", "The static permittivity is for a cell that keeps its shape, so it leaves out any part from a piezoelectric strain.", "The remaining notes are on the crystal's structure and ground state.", "r²SCAN+rVV10 puts Cu's and Ag's filled d levels too high, so such a compound's gap is typically 0.6 to 1.1 eV too narrow, and can close."], "caution": "Some of these results are doubtful; see the notes after them.", "values": {"static_permittivity": 10.2, "electronic_permittivity": 7.06, "ionic_permittivity": 3.12, "refractive_index": 2.66, "principal_refractive_indices": [2.646, 2.662, 2.662], "birefringence": 0.017, "reflectance_below_the_gap": 0.205, "electronic_polarisability_Å3_per_formula_unit": 33.7, "static_permittivity_tensor": [[10.2, 0, 0], [0, 10.2, 0], [0, 0, 10.1]], "electronic_permittivity_tensor": [[7.09, 0, 0], [0, 7.09, 0], [0, 0, 7.0]], "born_charges_e": [{"site": "Ag", "mean": 1.19, "tensor": [[1.3, 0, 0], [0, 1.3, 0], [0, 0, 0.96]]}, {"site": "Cd", "mean": 2.28, "tensor": [[2.25, 0.13, 0], [-0.13, 2.25, 0], [0, 0, 2.33]]}, {"site": "Ga", "mean": 2.64, "tensor": [[2.63, 0, 0], [0, 2.63, 0], [0, 0, 2.68]]}, {"site": "Se", "mean": -2.1, "tensor": [[-2.11, -0.01, 0.46], [-0.01, -2.11, 0.46], [0.38, 0.38, -2.08]]}], "infrared_active_frequencies_cm-1": [29, 51, 70, 125, 146, 157, 175, 185, 237, 242], "permittivity_that_each_adds": [0.05, 0.0, 0.13, 0.51, 0.01, 0.71, 0.0, 0.92, 0.29, 0.48], "other_optical_frequencies_cm-1": [50, 158, 169, 199, 203], "highest_polar_longitudinal_frequency_cm-1": 258}, "structure": {"cell": {"a": 6.053, "c": 11.533}, "sites": [["Ag", "2a", 0, 0, 0], ["Cd", "4d", 0, 0.5, 0.25], ["Ga", "2b", 0, 0, 0.5], ["Se", "8i", 0.2334, 0.2334, 0.383]], "relaxed_in": "r²SCAN+rVV10", "starting_structure": "a calculated one from the Alexandria database"}, "ground_state": {"method": "r²SCAN+rVV10", "program": "dft", "energy_above_hull_meV_per_atom": 2, "magnetic_order": "none"}, "notes_on_the_results": {"notes": ["The least direct gap is only 0.88 eV in r²SCAN, whose gaps are usually too narrow, so the electronic permittivity and the figures that follow from it may be too large. In our tests r²SCAN's ε∞ was 7% above measurement in GaAs, but 29% in Cu₂O, whose band edge has d states.", "Of the 3.12 that the ions add to the mean permittivity, 0.92 comes from the vibration at 185 cm⁻¹ (kinetic energy 66% Se and 29% Cd), 0.71 from that at 157 cm⁻¹ (50% Cd and 47% Se) and 0.51 from that at 125 cm⁻¹ (40% Ag, 27% Cd and 23% Se). The lowest vibration that adds 0.1 or more is at 70 cm⁻¹ (53% Cd, 28% Se and 18% Ga), and adds 0.13. The polar vibrations' mean frequency, weighted by what each adds and taken over inverse squares, is 154 cm⁻¹. That leaves out those under 70 cm⁻¹, which together add only 0.05.", "The lowest optical vibration's kinetic energy is 39% Ag, 31% Cd and 30% Se, and the highest one's 54% Ga and 46% Se."], "on_the_method": {"known_error": "In our tests against measurements, in r²SCAN, electronic permittivities over 5, in transition metals' compounds, were typically 16% too high (12 crystals), and static ones under 20 in those compounds were 13% off (10, mostly measured at room temperature)."}}, "run_times": {"this_property": ["r²SCAN+rVV10 finite-difference Γ-point phonons with their ground state (8 atoms, 5×5×5 k-mesh): 51 s on 16 vCPUs (AMD EPYC).", "r²SCAN DFPT permittivity and Born charges with their ground state (8 atoms, 5×5×5 k-mesh, 5×5×5 k-mesh for the density and further k-points of its own for the field's response): 40 s on 16 vCPUs (AMD EPYC).", "Together these used 24 vCPU-minutes."]}}